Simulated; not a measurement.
{"series": "Ions by the loss of X from Si(O)X, in the gas", "what_changes": "the ligand X", "about": "These values are gathered from the members' own records, and the series may have further members that aren't given here. A pair of members is compared in the methods that have both. The methods disagree on it if two put it in opposite orders, each by more than any stated margin, and it's otherwise too close to tell if one is within that margin. Signs are counted likewise. A percentage is null where the mean size is within the margin. Agreement between methods doesn't show that they're right.", "quantities": [{"quantity": "the threshold at 0 K of dissociative attachment, with the electron on what is lost, in eV", "methods_and_checks": ["A threshold is the least energy that an electron has to bring for the parts at rest, with no barrier or resonance calculated, and a negative one means that the step gives out energy. Single points in PySCF, in a triple-zeta basis with diffuse functions (quadruple zeta for CCSD(T)), on ωB97X-D3(BJ) structures, with a shared spin–orbit shift and, unless the value is vertical, zero-point energy. A member may never have been made. Each ion has the lowest form that any start reached. Other isomers weren't searched for, and may lie lower. Thresholds of attachment aren't checked against measurements."], "members": [{"member": "e⁻ + Si(O)H → SiO + H⁻ (X = H)", "ωB97M-V": 0.05, "PBE0-D3(BJ)": 0.46, "r²SCAN-D4": 0.51, "B2GP-PLYP-D3(BJ)": 0.39, "CCSD(T)": 0.16}, {"member": "e⁻ + Si(O)Me → SiO + CH3⁻ (X = Me)", "ωB97M-V": 0.81, "PBE0-D3(BJ)": 1.21, "r²SCAN-D4": 1.23, "B2GP-PLYP-D3(BJ)": 0.96, "CCSD(T)": 0.82}, {"member": "e⁻ + SiOF → SiO + F⁻ (X = F)", "ωB97M-V": 0.14, "PBE0-D3(BJ)": 0.44, "r²SCAN-D4": 0.61, "B2GP-PLYP-D3(BJ)": 0.22, "CCSD(T)": 0.2}, {"member": "e⁻ + SiOCl → SiO + Cl⁻ (X = Cl)", "ωB97M-V": -1.82, "PBE0-D3(BJ)": -1.45, "r²SCAN-D4": -1.34, "B2GP-PLYP-D3(BJ)": -1.68, "CCSD(T)": -1.76}, {"member": "e⁻ + SiOBr → SiO + Br⁻ (X = Br)", "ωB97M-V": -2.19, "PBE0-D3(BJ)": -1.8, "r²SCAN-D4": -1.7, "B2GP-PLYP-D3(BJ)": -2.03, "CCSD(T)": -2.15}, {"member": "e⁻ + SiOI → SiO + I⁻ (X = I)", "ωB97M-V": -2.57, "PBE0-D3(BJ)": -2.15, "r²SCAN-D4": -2.08, "B2GP-PLYP-D3(BJ)": -2.35, "CCSD(T)": -2.51}, {"member": "e⁻ + SiO(OH) → SiO + OH⁻ (X = OH, hydroxo)", "ωB97M-V": 0.78, "PBE0-D3(BJ)": 1.13, "r²SCAN-D4": 1.23, "B2GP-PLYP-D3(BJ)": 0.86, "CCSD(T)": 0.78}], "agreement": {"margin": 0.05, "all methods": {"on_each_member's_sign": {"agree": 6, "disagree": 0, "too_close_to_tell": 1}, "on_each_pair's_order": {"agree": 19, "disagree": 1, "too_close_to_tell": 1}}, "PBE0-D3(BJ) against ωB97M-V": {"on_each_member's_sign": {"agree": 6, "disagree": 0, "too_close_to_tell": 1}, "on_each_pair's_order": {"agree": 19, "disagree": 0, "too_close_to_tell": 2}, "mean_difference": 0.377, "mean_absolute_difference_as_percent_of_the_mean_size": 31.6, "mean_absolute_difference_in_changes_between_members_as_percent_of_their_mean_size": 2.8}, "r²SCAN-D4 against ωB97M-V": {"on_each_member's_sign": {"agree": 6, "disagree": 0, "too_close_to_tell": 1}, "on_each_pair's_order": {"agree": 20, "disagree": 0, "too_close_to_tell": 1}, "mean_difference": 0.466, "mean_absolute_difference_as_percent_of_the_mean_size": 39.0, "mean_absolute_difference_in_changes_between_members_as_percent_of_their_mean_size": 1.7}, "B2GP-PLYP-D3(BJ) against ωB97M-V": {"on_each_member's_sign": {"agree": 6, "disagree": 0, "too_close_to_tell": 1}, "on_each_pair's_order": {"agree": 19, "disagree": 1, "too_close_to_tell": 1}, "mean_difference": 0.167, "mean_absolute_difference_as_percent_of_the_mean_size": 14.0, "mean_absolute_difference_in_changes_between_members_as_percent_of_their_mean_size": 6.0}, "CCSD(T) against ωB97M-V": {"on_each_member's_sign": {"agree": 6, "disagree": 0, "too_close_to_tell": 1}, "on_each_pair's_order": {"agree": 19, "disagree": 0, "too_close_to_tell": 2}, "mean_difference": 0.0486, "mean_absolute_difference_as_percent_of_the_mean_size": 4.1, "mean_absolute_difference_in_changes_between_members_as_percent_of_their_mean_size": 2.5}}}, {"quantity": "the threshold at 0 K of dissociative ionisation, in eV", "methods_and_checks": ["A threshold is the least energy that an electron has to bring for the parts at rest, with no barrier or resonance calculated, and a negative one means that the step gives out energy. Single points in PySCF, in a triple-zeta basis with diffuse functions (quadruple zeta for CCSD(T)), on ωB97X-D3(BJ) structures, with a shared spin–orbit shift and, unless the value is vertical, zero-point energy. A member may never have been made. Each ion has the lowest form that any start reached. Other isomers weren't searched for, and may lie lower. The check that follows covers only the members that are marked as within it. On 16 measured thresholds of dissociative ionisation (of halomethanes, three hydrides and three carbonyls), ωB97M-V is off by a mean of 0.25 eV (2.1%), which passes the limit of 3% that was set beforehand, as do its trends."], "members": [{"member": "e⁻ + Si(O)H → SiO⁺ + H + 2 e⁻ (X = H)", "ωB97M-V": 12.31, "PBE0-D3(BJ)": 12.45, "r²SCAN-D4": 12.52, "B2GP-PLYP-D3(BJ)": 12.52, "CCSD(T)": 12.44}, {"member": "e⁻ + Si(O)Me → SiO⁺ + CH3 + 2 e⁻ (X = Me)", "ωB97M-V": 12.36, "PBE0-D3(BJ)": 12.54, "r²SCAN-D4": 12.43, "B2GP-PLYP-D3(BJ)": 12.53, "CCSD(T)": 12.43}, {"member": "e⁻ + SiOF → SiO⁺ + F + 2 e⁻ (X = F)", "ωB97M-V": 14.97, "PBE0-D3(BJ)": 15.07, "r²SCAN-D4": 15.23, "B2GP-PLYP-D3(BJ)": 15.2, "CCSD(T)": 15.1}, {"member": "e⁻ + SiOCl → SiO⁺ + Cl + 2 e⁻ (X = Cl)", "ωB97M-V": 13.26, "PBE0-D3(BJ)": 13.48, "r²SCAN-D4": 13.56, "B2GP-PLYP-D3(BJ)": 13.44, "CCSD(T)": 13.32}, {"member": "e⁻ + SiOBr → SiO⁺ + Br + 2 e⁻ (X = Br)", "ωB97M-V": 12.54, "PBE0-D3(BJ)": 12.87, "r²SCAN-D4": 12.95, "B2GP-PLYP-D3(BJ)": 12.83, "CCSD(T)": 12.66}, {"member": "e⁻ + SiOI → SiO⁺ + I + 2 e⁻ (X = I)", "ωB97M-V": 11.85, "PBE0-D3(BJ)": 12.22, "r²SCAN-D4": 12.25, "B2GP-PLYP-D3(BJ)": 12.19, "CCSD(T)": 11.98}, {"member": "e⁻ + SiO(OH) → SiO⁺ + OH + 2 e⁻ (X = OH, hydroxo)", "ωB97M-V": 13.98, "PBE0-D3(BJ)": 14.11, "r²SCAN-D4": 14.17, "B2GP-PLYP-D3(BJ)": 14.22, "CCSD(T)": 14.11}], "agreement": {"margin": 0.05, "all methods": {"on_each_member's_sign": {"agree": 7, "disagree": 0}, "on_each_pair's_order": {"agree": 20, "disagree": 1}}, "PBE0-D3(BJ) against ωB97M-V": {"on_each_member's_sign": {"agree": 7, "disagree": 0}, "on_each_pair's_order": {"agree": 20, "disagree": 0, "too_close_to_tell": 1}, "mean_difference": 0.21, "mean_absolute_difference_as_percent_of_the_mean_size": 1.6, "mean_absolute_difference_in_changes_between_members_as_percent_of_their_mean_size": 9.5}, "r²SCAN-D4 against ωB97M-V": {"on_each_member's_sign": {"agree": 7, "disagree": 0}, "on_each_pair's_order": {"agree": 20, "disagree": 0, "too_close_to_tell": 1}, "mean_difference": 0.263, "mean_absolute_difference_as_percent_of_the_mean_size": 2.0, "mean_absolute_difference_in_changes_between_members_as_percent_of_their_mean_size": 11.3}, "B2GP-PLYP-D3(BJ) against ωB97M-V": {"on_each_member's_sign": {"agree": 7, "disagree": 0}, "on_each_pair's_order": {"agree": 20, "disagree": 0, "too_close_to_tell": 1}, "mean_difference": 0.237, "mean_absolute_difference_as_percent_of_the_mean_size": 1.8, "mean_absolute_difference_in_changes_between_members_as_percent_of_their_mean_size": 5.6}, "CCSD(T) against ωB97M-V": {"on_each_member's_sign": {"agree": 7, "disagree": 0}, "on_each_pair's_order": {"agree": 20, "disagree": 0, "too_close_to_tell": 1}, "mean_difference": 0.11, "mean_absolute_difference_as_percent_of_the_mean_size": 0.8, "mean_absolute_difference_in_changes_between_members_as_percent_of_their_mean_size": 2.5}}}, {"quantity": "the threshold at 0 K of dissociative attachment, with the electron on what remains, in eV", "methods_and_checks": ["A threshold is the least energy that an electron has to bring for the parts at rest, with no barrier or resonance calculated, and a negative one means that the step gives out energy. Single points in PySCF, in a triple-zeta basis with diffuse functions (quadruple zeta for CCSD(T)), on ωB97X-D3(BJ) structures, with a shared spin–orbit shift and, unless the value is vertical, zero-point energy. A member may never have been made. Each ion has the lowest form that any start reached. Other isomers weren't searched for, and may lie lower. Thresholds of attachment aren't checked against measurements."], "members": [{"member": "e⁻ + Si(O)H → SiO⁻ + H (X = H)", "ωB97M-V": 0.82, "PBE0-D3(BJ)": 0.79, "r²SCAN-D4": 0.89, "B2GP-PLYP-D3(BJ)": 0.85, "CCSD(T)": 0.8}, {"member": "e⁻ + Si(O)Me → SiO⁻ + CH3 (X = Me)", "ωB97M-V": 0.86, "PBE0-D3(BJ)": 0.89, "r²SCAN-D4": 0.8, "B2GP-PLYP-D3(BJ)": 0.86, "CCSD(T)": 0.79}, {"member": "e⁻ + SiOF → SiO⁻ + F (X = F)", "ωB97M-V": 3.48, "PBE0-D3(BJ)": 3.41, "r²SCAN-D4": 3.6, "B2GP-PLYP-D3(BJ)": 3.53, "CCSD(T)": 3.46}, {"member": "e⁻ + SiOCl → SiO⁻ + Cl (X = Cl)", "ωB97M-V": 1.76, "PBE0-D3(BJ)": 1.82, "r²SCAN-D4": 1.93, "B2GP-PLYP-D3(BJ)": 1.77, "CCSD(T)": 1.68}, {"member": "e⁻ + SiOBr → SiO⁻ + Br (X = Br)", "ωB97M-V": 1.04, "PBE0-D3(BJ)": 1.21, "r²SCAN-D4": 1.32, "B2GP-PLYP-D3(BJ)": 1.16, "CCSD(T)": 1.03}, {"member": "e⁻ + SiOI → SiO⁻ + I (X = I)", "ωB97M-V": 0.35, "PBE0-D3(BJ)": 0.57, "r²SCAN-D4": 0.63, "B2GP-PLYP-D3(BJ)": 0.52, "CCSD(T)": 0.35}, {"member": "e⁻ + SiO(OH) → SiO⁻ + OH (X = OH, hydroxo)", "ωB97M-V": 2.48, "PBE0-D3(BJ)": 2.45, "r²SCAN-D4": 2.55, "B2GP-PLYP-D3(BJ)": 2.55, "CCSD(T)": 2.47}], "agreement": {"margin": 0.05, "all methods": {"on_each_member's_sign": {"agree": 7, "disagree": 0}, "on_each_pair's_order": {"agree": 20, "disagree": 1}}, "PBE0-D3(BJ) against ωB97M-V": {"on_each_member's_sign": {"agree": 7, "disagree": 0}, "on_each_pair's_order": {"agree": 20, "disagree": 0, "too_close_to_tell": 1}, "mean_difference": 0.05, "mean_absolute_difference_as_percent_of_the_mean_size": 5.7, "mean_absolute_difference_in_changes_between_members_as_percent_of_their_mean_size": 10.0}, "r²SCAN-D4 against ωB97M-V": {"on_each_member's_sign": {"agree": 7, "disagree": 0}, "on_each_pair's_order": {"agree": 20, "disagree": 0, "too_close_to_tell": 1}, "mean_difference": 0.133, "mean_absolute_difference_as_percent_of_the_mean_size": 9.7, "mean_absolute_difference_in_changes_between_members_as_percent_of_their_mean_size": 11.3}, "B2GP-PLYP-D3(BJ) against ωB97M-V": {"on_each_member's_sign": {"agree": 7, "disagree": 0}, "on_each_pair's_order": {"agree": 20, "disagree": 0, "too_close_to_tell": 1}, "mean_difference": 0.0643, "mean_absolute_difference_as_percent_of_the_mean_size": 4.2, "mean_absolute_difference_in_changes_between_members_as_percent_of_their_mean_size": 5.7}, "CCSD(T) against ωB97M-V": {"on_each_member's_sign": {"agree": 7, "disagree": 0}, "on_each_pair's_order": {"agree": 20, "disagree": 0, "too_close_to_tell": 1}, "mean_difference": -0.03, "mean_absolute_difference_as_percent_of_the_mean_size": 1.9, "mean_absolute_difference_in_changes_between_members_as_percent_of_their_mean_size": 2.7}}}]}